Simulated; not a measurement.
{"material": "amorphous Si₇₃Y₂₂B₅ oxide", "family": "silicate glasses and oxynitrides", "design": {"base": "Si", "second": "Y", "second_percent": 22, "third": "B", "third_percent": 5, "fourth": null, "fourth_percent": 0, "nitrogen": 0}, "nominal_atomic_percent": {"B": 1.75, "O": 65.1, "Si": 25.48, "Y": 7.68}, "method": "One cell of this glass, which learned potentials quenched from the melt and DFT then relaxed. One cell's values scatter about the glass's. Springs kept the hot anions from pairing. So fast a quench leaves more disorder than a real glass has, and the composition may really crystallise or unmix. VASP then calculated the cells in r²SCAN+rVV10 at one k-point, without spin. A cell counts as relaxed if no force is over 0.15 eV/Å. A learned potential proposes how the ions follow a strain or a field, and directions in which it slides are pinned. That can leave one cell's modulus a fifth too high. The moduli are Voigt's averages, an upper bound. Neighbours are counted within 1.32 times the cation's usual distance to its three nearest anions, and their means are over the cations. The mean bond length averages each kind of bond's median. The formation energy is from the elements' crystals and molecules, whose runs had their own cutoff and k-meshes, with no correction. The electrons' responses are plain r²SCAN's. The spectrum is of independent electrons on a finer mesh, with the empty bands raised by HSE06's shift. Tauc's line is fitted where α is 30,000 to 200,000 per cm, and no gap is given where it ends well below the cells' lowest transitions. The index is at 633 nm, from ε∞ in a finite field, with that spectrum's dispersion.", "check_against_measurements": {"summary": "Against measurements on dense films and bulk glasses of oxides and oxynitrides, this method's mean error, and its root-mean-square error in a change, were: density 1% low and 5% (45 cases); Young's modulus 18% low and 21% (29 cases); index 1% high and 3% (34 cases); dielectric constant κ 3% low and 37% (76 cases); Tauc gap 13% low and 23% (31 cases, and 1 with no value). Over amorphous materials of all sorts, they were 1% high and 2% for 50 bond lengths, and 1% high and 13% for 53 coordination numbers. No formation energy or thermal conductivity was compared.", "properties": {"density": {"bar": "met", "least_change_taken_as_resolved": "12%"}, "Young's modulus": {"bar": "missed, with an error in a change of 21% (23% among films), against a bar of 11% and 64% for predicting no change", "least_change_taken_as_resolved": "26%"}, "refractive index": {"bar": "missed, with an error in a change of 4.1% among films, against a bar of 3.5% and 19% for predicting no change", "least_change_taken_as_resolved": "7%"}, "dielectric constant κ": {"bar": "missed, with an error in a change of 37% (45% among films), against a bar of 15% and 90% for predicting no change", "least_change_taken_as_resolved": "57%"}, "Tauc gap": {"bar": "missed, with an error in a change of 23%, against a bar of 9% and 39% for predicting no change", "least_change_taken_as_resolved": "26%"}, "mean bond length": {"bar": "missed, with an error in a change of 2.7% among films, against a bar of 2% and 22% for predicting no change", "least_change_taken_as_resolved": "4%"}, "mean coordination number": {"bar": "missed, with an error in a change of 13% (15% among films), against a bar of 10% and 69% for predicting no change", "least_change_taken_as_resolved": "17%"}}}, "atoms_in_the_cell": {"B": 2, "O": 65, "Si": 25, "Y": 8}, "density_g_per_cm3": 2.797, "youngs_modulus_gpa": 64.475, "mean_coordination": 4.4, "mean_bond_length_angstrom": 1.824, "formation_energy_ev_per_atom": -3.132, "bulk_modulus_gpa": 43.812, "shear_modulus_gpa": 25.693, "failures": [], "structure_from_the_learned_potential": {"cubic_cell_side_angstrom": 11.433, "positions_angstrom": {"B": [[7.368, 5.815, 3.45], [0.536, 5.452, 4.992]], "O": [[2.361, 9.237, 1.785], [8.194, 9.995, 11.254], [0.174, 6.722, 8.125], [4.08, 7.991, 0.092], [4.571, 7.299, 9.008], [9.678, 8.02, 4.159], [1.976, 3.947, 0.953], [10.268, 3.222, 4.319], [8.252, 2.709, 2.706], [11.048, 0.186, 0.795], [7.43, 0.693, 4.28], [3.642, 2.232, 2.189], [6.905, 7.904, 0.227], [0.726, 10.934, 3.061], [6.777, 9.261, 9.258], [1.262, 6.05, 4.009], [2.297, 0.529, 0.778], [10.181, 5.283, 9.89], [0.854, 4.201, 5.531], [3.388, 10.256, 9.261], [10.879, 6.059, 5.517], [2.168, 7.863, 9.83], [7.001, 4.951, 6.451], [7.571, 9.202, 3.021], [8.973, 7.343, 1.747], [3.32, 11.231, 3.123], [9.806, 0.658, 3.074], [6.091, 7.56, 6.547], [11.391, 2.235, 8.034], [1.986, 7.671, 6.568], [6.69, 10.162, 5.871], [4.82, 0.157, 0.865], [10.911, 8.573, 6.383], [6.714, 0.983, 9.75], [6.895, 3.147, 8.337], [4.871, 8.797, 2.458], [1.23, 4.139, 9.941], [10.21, 4.38, 1.965], [4.879, 1.292, 8.059], [3.318, 5.569, 10.683], [6.81, 5.977, 2.2], [1.252, 2.856, 3.254], [3.025, 6.778, 2.116], [10.077, 9.625, 2.154], [0.511, 1.467, 5.442], [3.607, 6.997, 4.617], [8.877, 7.662, 9.938], [8.139, 5.589, 11.39], [7.668, 0.476, 1.56], [9.324, 4.02, 7.438], [1.156, 10.059, 10.756], [8.399, 5.029, 3.792], [2.007, 9.157, 4.387], [8.67, 7.058, 6.376], [4.093, 9.204, 5.902], [7.341, 1.001, 7.008], [3.586, 2.856, 10.536], [10.08, 0.299, 9.114], [0.985, 9.48, 8.197], [3.283, 4.532, 3.305], [9.252, 11.108, 5.91], [7.725, 5.579, 8.811], [0.969, 1.164, 10.175], [6.857, 6.619, 4.44], [10.115, 2.406, 10.581]], "Si": [[10.018, 7.454, 5.607], [3.616, 8.199, 1.611], [2.903, 8.278, 5.416], [0.645, 8.04, 7.428], [9.051, 8.576, 2.798], [7.804, 4.333, 7.742], [7.68, 6.682, 1.03], [0.375, 2.82, 4.649], [7.682, 11.422, 5.777], [3.588, 0.674, 1.769], [10.992, 1.612, 9.446], [9.326, 3.839, 3.158], [6.444, 1.598, 8.213], [8.768, 6.029, 9.933], [7.726, 8.709, 10.379], [8.233, 1.113, 2.943], [2.821, 6.059, 3.527], [3.577, 7.103, 10.214], [2.01, 9.443, 9.52], [2.113, 10.131, 3.115], [10.751, 11.06, 2.316], [7.171, 6.496, 6.098], [1.003, 0.087, 11.371], [2.627, 4.097, 10.774], [2.533, 3.386, 2.417]], "Y": [[10.971, 0.205, 6.891], [5.165, 9.021, 7.926], [6.439, 10.055, 1.307], [11.291, 4.579, 7.991], [11.061, 4.156, 0.075], [8.56, 0.659, 10.807], [4.249, 0.9, 10.031], [5.846, 8.703, 4.565]]}}, "structure_relaxed_by_dft": {"cubic_cell_side_angstrom": 11.369, "positions_angstrom": {"B": [[7.326, 5.812, 3.485], [0.546, 5.387, 4.966]], "O": [[2.36, 9.225, 1.742], [8.281, 9.86, 11.223], [0.171, 6.651, 8.106], [4.09, 7.967, 0.063], [4.467, 7.504, 8.842], [9.58, 7.884, 4.164], [2.046, 3.947, 0.885], [10.239, 3.22, 4.277], [8.184, 2.737, 2.698], [10.95, 0.249, 0.814], [7.433, 0.748, 4.333], [3.691, 2.238, 2.151], [6.849, 7.849, 0.241], [0.773, 10.957, 3.042], [6.604, 9.389, 9.385], [1.241, 6.031, 3.991], [2.282, 0.545, 0.792], [9.996, 5.22, 9.72], [0.895, 4.135, 5.477], [3.264, 10.278, 9.306], [10.813, 5.95, 5.542], [2.092, 7.832, 9.855], [6.792, 4.974, 6.429], [7.537, 9.173, 3.017], [8.939, 7.326, 1.726], [3.354, 11.172, 3.123], [9.769, 0.719, 3.091], [6.077, 7.658, 6.566], [11.329, 2.261, 7.944], [1.984, 7.643, 6.554], [6.64, 10.156, 5.876], [4.796, 0.145, 0.821], [10.846, 8.484, 6.355], [6.88, 1.099, 9.794], [6.525, 2.95, 7.994], [4.854, 8.764, 2.436], [1.213, 4.181, 9.836], [10.163, 4.394, 1.935], [5.161, 0.551, 8.046], [3.386, 5.563, 10.499], [6.763, 5.966, 2.236], [1.275, 2.82, 3.179], [2.984, 6.766, 2.087], [10.08, 9.585, 2.239], [0.508, 1.413, 5.379], [3.601, 6.976, 4.596], [8.613, 7.528, 9.7], [8.08, 5.536, 11.363], [7.635, 0.452, 1.602], [9.063, 3.879, 7.373], [1.023, 10.014, 10.742], [8.371, 5.037, 3.813], [1.961, 9.088, 4.34], [8.618, 6.946, 6.433], [4.041, 9.24, 5.83], [7.668, 0.851, 7.097], [3.575, 2.846, 10.313], [10.098, 0.297, 9.073], [0.942, 9.428, 8.174], [3.282, 4.525, 3.279], [9.303, 10.846, 5.716], [7.432, 5.283, 8.868], [1.006, 1.193, 10.112], [6.816, 6.635, 4.463], [10.113, 2.441, 10.515]], "Si": [[9.942, 7.354, 5.619], [3.604, 8.171, 1.572], [2.879, 8.252, 5.391], [0.637, 7.973, 7.416], [9.017, 8.531, 2.814], [7.526, 4.176, 7.655], [7.631, 6.644, 1.053], [0.405, 2.772, 4.582], [7.762, 11.295, 5.744], [3.59, 0.677, 1.763], [10.975, 1.646, 9.37], [9.283, 3.855, 3.136], [6.576, 1.341, 8.188], [8.551, 5.894, 9.831], [7.643, 8.664, 10.32], [8.192, 1.145, 2.963], [2.803, 6.046, 3.503], [3.573, 7.134, 10.083], [1.916, 9.407, 9.531], [2.12, 10.091, 3.095], [10.709, 11.045, 2.35], [7.072, 6.515, 6.13], [0.977, 0.129, 11.322], [2.642, 4.111, 10.613], [2.562, 3.383, 2.36]], "Y": [[10.902, 0.162, 6.835], [5.14, 9.318, 7.838], [6.415, 9.988, 1.267], [11.064, 4.541, 7.829], [10.992, 4.266, 0.018], [8.669, 0.619, 10.851], [4.257, 0.857, 10.002], [5.81, 8.699, 4.541]]}}, "run_times": ["melt and quench on the learned potential PET-MAD-S 1.6 (with VASP's single points, to correct its pressure), 6 runs (98 to 103 atoms): 6,426 to 7,910 s each on 4 vCPUs (AMD EPYC).", "r²SCAN+rVV10 relaxation in VASP, 6 runs (98 to 103 atoms): 232 to 1,391 s each on 16 vCPUs (AMD EPYC, Intel Xeon).", "r²SCAN response to a field in VASP, 4 runs (98 to 103 atoms): 1,070 to 2,372 s each on 16 vCPUs (AMD EPYC, Intel Xeon).", "r²SCAN response to a field in VASP (again, by damped steps, as the Born charges had missed their sum rule), 3 runs (103 atoms): 2,059 to 5,847 s each on 16 vCPUs (AMD EPYC).", "r²SCAN+rVV10 force constants in VASP, 4 runs (98 to 103 atoms): 565 to 871 s each on 16 vCPUs (AMD EPYC).", "r²SCAN+rVV10 elastic constants in VASP, 6 runs (98 to 103 atoms): 1,012 to 1,666 s each on 16 vCPUs (AMD EPYC).", "HSE06 levels in VASP, 4 runs (98 to 103 atoms): 246 to 375 s each on 16 vCPUs (AMD EPYC, Intel Xeon).", "r²SCAN optical spectrum in VASP, 4 runs (98 to 103 atoms): 413 to 1,272 s each on 16 vCPUs (AMD EPYC, Intel Xeon)."]}